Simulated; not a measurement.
{"formula": "Cs5Au3H", "space_group": "I4/mcm", "property": "phonon spectrum", "method": {"name": "harmonic phonons by finite displacements in r²SCAN", "program": "The DFT code for the forces and phonopy 4.13 for the interpolation, with our own scripts for the force constants and sums", "known_error": "In our tests on crystals that r²SCAN makes metals without moments, the entropy at 298 K was typically 2% from the measured one and at worst 13% too low (13 crystals), the highest optical frequency at Γ, without any longitudinal shift, typically 4% and at worst 14% (14), and the zone's boundary wasn't tested."}, "notes": ["The force constants are from frozen waves at 3 distinct wavevectors, on a superlattice that is at least 13 Å across. The softest waves were calculated again with more k-points.", "The electrons are smeared by 0.15 eV, which weakens any anomaly that comes from the Fermi surface.", "The sums over the modes are given whether or not the crystal survives to each temperature, and leave out anharmonicity, thermal expansion and the electrons' part.", "The k-points can move a metal's low modes far: in our tests a denser mesh raised one by half in one metal, and made a large imaginary one real in another.", "An instability that the Fermi surface causes between the calculated wavevectors could be missed, as could a weak one to a uniform strain.", "The Debye temperature is that of a Debye spectrum with the same mean frequency, and can lie far from the usual one, which rests on the sound waves.", "The dispersion's lines are in the reciprocal axes of the conventional cell, and run from Γ up to the wave that doubles the primitive cell. A point with * is interpolated, which is least sure for the lowest branches, and can make a real mode imaginary.", "Wavevectors q are in the reciprocal axes of the conventional cell.", "The values leave out spin–orbit coupling."], "caution": "Some of these results are doubtful; see the notes after them.", "structure": {"cell": {"a": 9.193, "c": 17.755}, "sites": [["Cs", "4c", 0, 0, 0], ["Cs", "16l", 0.1728, 0.6728, 0.1457], ["Au", "4a", 0, 0, 0.25], ["Au", "8h", 0.3898, 0.8898, 0], ["H", "4b", 0, 0.5, 0.25]], "relaxed_in": "r²SCAN", "starting_structure": "a calculated one from the Alexandria database"}, "values": {"has_imaginary_modes": null, "highest_frequency_cm-1": 629, "optical_frequencies_at_gamma_cm-1": [17, 20, 20, 20, 22, 27, 27, 27, 32, 32, 34, 34, 34, 35, 35, 37, 37, 37, 37, 42, 43, 43, 43, 44, 45, 45, 45, 46, 46, 47, 48, 50, 53, 55, 55, 58, 59, 59, 61, 62, 62, 67, 68, 76, 76, 526, 526, 528, 528, 618, 629], "frequencies_at_zone_boundary_cm-1": {"q = (0, 0, 1)": [4, 4, 6, 21, 23, 23, 26, 26, 28, 28, 32, 32, 33, 34, 35, 35, 35, 36, 37, 38, 38, 38, 38, 41, 41, 43, 43, 43, 44, 44, 45, 46, 46, 47, 51, 51, 52, 52, 55, 59, 59, 61, 64, 64, 68, 69, 75, 76, 524, 524, 533, 533, 609, 624], "q = (1/2, 1/2, 0)": [12, 13, 18, 19, 23, 23, 24, 24, 25, 27, 28, 29, 31, 32, 35, 35, 36, 36, 37, 38, 38, 39, 39, 41, 42, 42, 42, 44, 44, 45, 46, 49, 51, 51, 52, 52, 53, 55, 55, 58, 59, 59, 61, 63, 64, 67, 77, 77, 518, 520, 521, 525, 609, 622]}, "dispersion_cm-1": {"(ζ, 0, 0)": {"ζ = 0": [0, 0, 0, 17, 20, 20, 21, 22, 27, 27, 27, 32, 32, 34, 34, 34, 35, 35, 37, 37, 37, 37, 42, 43, 43, 43, 44, 45, 45, 45, 46, 46, 47, 48, 50, 53, 55, 55, 58, 59, 59, 61, 62, 62, 67, 68, 76, 76, 526, 526, 528, 528, 618, 629], "ζ = 1/2*": [12, 15, 16, 16, 19, 23, 26, 29, 29, 29, 30, 31, 32, 34, 34, 35, 35, 36, 37, 37, 37, 37, 38, 40, 41, 42, 42, 43, 44, 44, 45, 46, 47, 47, 52, 52, 52, 57, 57, 57, 59, 61, 62, 65, 66, 69, 76, 76, 523, 523, 526, 526, 611, 624], "ζ = 1": [4, 4, 6, 21, 23, 23, 26, 26, 28, 28, 32, 32, 33, 34, 35, 35, 35, 36, 37, 38, 38, 38, 38, 41, 41, 43, 43, 43, 44, 44, 45, 46, 46, 47, 51, 51, 52, 52, 55, 59, 59, 61, 64, 64, 68, 69, 75, 76, 524, 524, 533, 533, 609, 624]}, "(ζ, ζ, 0)": {"ζ = 0": [0, 0, 0, 17, 20, 20, 21, 22, 27, 27, 27, 32, 32, 34, 34, 34, 35, 35, 37, 37, 37, 37, 42, 43, 43, 43, 44, 45, 45, 45, 46, 46, 47, 48, 50, 53, 55, 55, 58, 59, 59, 61, 62, 62, 67, 68, 76, 76, 526, 526, 528, 528, 618, 629], "ζ = 1/4*": [11, 13, 15, 16, 20, 21, 24, 25, 28, 28, 30, 32, 33, 33, 33, 34, 35, 35, 36, 37, 38, 39, 39, 40, 41, 42, 42, 42, 44, 46, 47, 47, 49, 49, 52, 52, 55, 56, 58, 59, 59, 59, 61, 64, 65, 68, 76, 77, 523, 523, 524, 525, 614, 626], "ζ = 1/2": [12, 13, 18, 19, 23, 23, 24, 24, 25, 27, 28, 29, 31, 32, 35, 35, 36, 36, 37, 38, 38, 39, 39, 41, 42, 42, 42, 44, 44, 45, 46, 49, 51, 51, 52, 52, 53, 55, 55, 58, 59, 59, 61, 63, 64, 67, 77, 77, 518, 520, 521, 525, 609, 622]}, "(0, 0, ζ)": {"ζ = 0": [0, 0, 0, 17, 20, 20, 21, 22, 27, 27, 27, 32, 32, 34, 34, 34, 35, 35, 37, 37, 37, 37, 42, 43, 43, 43, 44, 45, 45, 45, 46, 46, 47, 48, 50, 53, 55, 55, 58, 59, 59, 61, 62, 62, 67, 68, 76, 76, 526, 526, 528, 528, 618, 629], "ζ = 1/2*": [1, 1, 13, 15, 21, 22, 22, 25, 29, 29, 30, 31, 31, 34, 34, 34, 35, 36, 37, 37, 38, 38, 40, 41, 41, 43, 44, 44, 44, 45, 46, 47, 48, 48, 50, 51, 51, 53, 56, 61, 61, 61, 63, 63, 68, 68, 76, 76, 525, 525, 530, 530, 619, 621], "ζ = 1": [4, 4, 6, 21, 23, 23, 26, 26, 28, 28, 32, 32, 33, 34, 35, 35, 35, 36, 37, 38, 38, 38, 38, 41, 41, 43, 43, 43, 44, 44, 45, 46, 46, 47, 51, 51, 52, 52, 55, 59, 59, 61, 64, 64, 68, 69, 75, 76, 524, 524, 533, 533, 609, 624]}}, "density_of_states": {"bin_width_cm-1": 40, "percent_of_modes": [44, 45, 0, 0, 0, 0, 0, 0, 0, 0, 0, 0, 0, 7, 0, 4]}, "mean_frequency_cm-1": 99, "mean_frequency_by_element_cm-1": {"Cs": 44, "Au": 39, "H": 553}, "debye_temperature_of_the_mean_frequency_K": 190, "widest_gap_cm-1": 441, "branch_groups": [{"branches": 46, "range_cm-1": [0, 69], "kinetic_energy_percent": {"Cs": 65, "Au": 35}}, {"branches": 2, "range_cm-1": [75, 77], "kinetic_energy_percent": {"Au": 91}}, {"branches": 4, "range_cm-1": [518, 533], "kinetic_energy_percent": {"H": 99}}, {"branches": 2, "range_cm-1": [609, 629], "kinetic_energy_percent": {"H": 100}}], "zero_point_energy_meV_per_atom": 18.4, "vibrational_free_energy_meV_per_atom": {"50 K": 13, "100 K": -2, "200 K": -48, "298 K": -105, "600 K": -323, "1000 K": -673}, "vibrational_entropy_J_per_K_mol_atoms": {"50 K": 21.5, "100 K": 35.8, "200 K": 51.2, "298 K": 60.5, "600 K": 77.4, "1000 K": 90.0}, "isochoric_heat_capacity_J_per_K_mol_atoms": {"50 K": 19.5, "100 K": 21.5, "200 K": 22.8, "298 K": 23.7, "600 K": 24.5, "1000 K": 24.8}, "isochoric_specific_heat_at_298_K_J_per_g_K": 0.169, "mean_on_site_force_constant_N_per_m": {"Cs": 19, "Au": 21, "H": 18}, "rms_displacement_along_one_axis_at_298_K_Å": null, "rms_displacement_along_one_axis_at_0_K_Å": null, "rms_displacement_by_axis_at_298_K_Å": null}, "ground_state": {"method": "r²SCAN", "program": "dft", "energy_above_hull_meV_per_atom": 28, "magnetic_order": "none"}, "notes_on_the_results": {"notes": ["The mode of 4 cm⁻¹ at the zone-boundary point q = (0, 0, 1) is within the calculation's noise of zero, and so might be imaginary.", "The zone's boundary is listed only where a wave doubles the cell. The softest mode there has 60% of its kinetic energy on Cs and 39% on Au, and moves the atoms mostly perpendicular to c. H moves furthest.", "A mode at Γ or on the zone's boundary is too soft, beside the calculation's noise, to be sure of its frequency or that it's real, so the displacements are unsettled and may be far off, and the sums at 50 to 200 K are less sure than the rest."]}, "run_times": {"this_property": ["r²SCAN single point (18 atoms, 4×4×4 k-mesh): 32 s on 4 vCPUs (Intel Xeon).", "r²SCAN single point, 43 runs: from 22 s (18 atoms, 128 k-points) to 4.2 min (36 atoms, 64 k-points) on 16 vCPUs (Intel Xeon), summing to 82 min.", "phonopy, phonon spectrum and thermal properties from given force constants (18 atoms): 1 s on 4 vCPUs (Intel Xeon).", "phonopy, phonon density of states from given force constants (18 atoms): 1 s on 4 vCPUs (Intel Xeon).", "phonopy, phonon dispersion from given force constants (18 atoms): 1 s on 4 vCPUs (Intel Xeon).", "Together these used 22 vCPU-hours."]}}